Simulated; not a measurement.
{"conductor": "TiSi (FeB type)", "space_group": "Pnma (62)", "shape": "a free-standing (100) film with both faces ending in Ti that, as cut, lies 0.86 Å above the next layer, of Si", "atoms_in_the_bare_cut's_repeat": "Ti4Si4", "nominal_thickness_nm_at_r²SCAN's_lattice": 0.65, "series": ["The (100) films of TiSi (FeB type) with both faces ending in Ti that, as cut, lies 0.86 Å above the next layer, of Si", "Conductors' bare films of about 0.7 nm in thickness"], "about": "The ballistic conductance counts the channels that are open along the current, with the atoms at rest. It's the most that this perfect periodic structure could pass, with ideal contacts, and isn't a resistivity: a real line conducts far less once it's longer than a mean free path, and roughness can scatter its surface's states most.", "method": "Plane-wave PAW DFT in VASP, in r²SCAN, PBEsol and RPBE, at 450 eV, with the datasets Si and Ti_pv, about 15 Å of vacuum and no dipole correction. The structure is r²SCAN's, and in PBEsol and RPBE it's scaled evenly to that method's own bulk volume, without being relaxed again. The self-consistent run, which gives the work function, has a Gaussian smearing of 0.06 eV, and k-points that span 60 Å or more. In its fixed potential we took the bands and their slopes at 333 k-points in r²SCAN, on a mesh that is 2 times as fine near the Fermi level. Our own script then continued each level linearly across its cell of that mesh, found the chemical potential at 300 K, and averaged the number of open channels over the electrons' energies. The bulk's values are calculated likewise, along the same direction. The nominal thickness is that of a layer that holds the conductor's atoms at the bulk's mean volume for an atom. The excess energy is at 0 K, over as much of the bulk crystal as its atoms make. 1 fΩ m² is 10⁻¹⁵ Ω m², and one quantum is 77.5 µS.", "structure_found_by": "It's a flat cut through the crystal. It keeps r²SCAN's bulk lattice along its plane, in the shortest repeat. PBEsol relaxed all its atoms, both as cut and from a shaken start with no symmetry. The shaken one ended no lower, to within 5 meV, so r²SCAN then relaxed the other. Longer repeats and other packings weren't searched, so it needn't be the lowest form, and a real film might reconstruct or break up. r²SCAN's relaxation has 0.1 eV of smearing, and k-points that span 40 Å or more. With those it also tried a start with parallel moments and one with mixed signs. No moment of 0.1 μB stayed that lowers the cell by 3 meV, so the final runs start with no spin.", "tests": "Our sums gave free electrons' exact conductance within 1% in one, two and three dimensions, but they can miscount at a node or a small gap, usually upwards, unless the mesh there is very fine. Several metals' bulk conductances are within about 1% of those that a second code, our DFT code, gave by another method, and CoSi's and CuAl2's within 3%. A finer mesh moved most tested bulks' by at most about 1%. In seven films, of Cu, Ru, Mo, NiAl, MoP, CoSi and NbAs, a cutoff of 600 eV, 5 Å more vacuum, denser k-points or a finer mesh for the bands moved r²SCAN's conductance by at most 1.1%, its excess energy by 0.4% and its work function by 0.03 eV (0.7%). ", "lab_check": "The conductance hasn't been checked against measurements. The work functions missed our check, on 24 clean faces of ten elements, in films of 1.5 nm or more, against Derry, Kern and Worth's recommended values (as arXiv:1902.07811 quotes them). On average r²SCAN's were 0.28 eV (5.9%) off, PBEsol's 0.20 eV (4.2%) and RPBE's 0.41 eV (8.7%), mostly too low, where our mark was 5%. Their changes between faces were 38 to 43% off, against a mark of 35%, though about 89% had the right sign.", "doubts": ["Some of these results are doubtful; see the notes after them."], "results": {"r²SCAN": {"ballistic_conductance_along": {"[010]": {"in_quanta_of_2e2_over_h_per_nm_of_width": 0.641, "per_area_of_the_cross_section_per_fOhm_m2": 0.0763, "the_bulk's_per_fOhm_m2": 0.251, "over_the_bulk's": 0.303, "quanta_with_the_chemical_potential_shifted_by_eV": {"-0.2": 4.3, "-0.1": 1.85, "+0.1": 2.88, "+0.2": 5.05}, "conductivity_over_the_bulk's_if_all_states_had_one_lifetime": 0.156}, "[001]": {"in_quanta_of_2e2_over_h_per_nm_of_width": 0.417, "per_area_of_the_cross_section_per_fOhm_m2": 0.0496, "the_bulk's_per_fOhm_m2": 0.232, "over_the_bulk's": 0.214, "quanta_with_the_chemical_potential_shifted_by_eV": {"-0.2": 3.89, "-0.1": 1.56, "+0.1": 2.64, "+0.2": 4.94}}}, "density_of_states_at_the_chemical_potential_per_eV_and_atom_of_the_conductor": 0.172, "the_bulk's_density_of_states": 0.239, "work_function_eV": 2.97, "excess_energy_eV_per_atom": 0.686, "excess_energy_per_nominal_surface_J_m2": 2.42}, "PBEsol": {"lengths_scaled_by": 0.9945, "ballistic_conductance_along": {"[010]": {"in_quanta_of_2e2_over_h_per_nm_of_width": 1.2, "per_area_of_the_cross_section_per_fOhm_m2": 0.144, "the_bulk's_per_fOhm_m2": 0.263, "over_the_bulk's": 0.548, "quanta_with_the_chemical_potential_shifted_by_eV": {"-0.2": 4.32, "-0.1": 1.87, "+0.1": 3.69, "+0.2": 5.46}, "conductivity_over_the_bulk's_if_all_states_had_one_lifetime": 0.336}, "[001]": {"in_quanta_of_2e2_over_h_per_nm_of_width": 0.822, "per_area_of_the_cross_section_per_fOhm_m2": 0.0983, "the_bulk's_per_fOhm_m2": 0.245, "over_the_bulk's": 0.4, "quanta_with_the_chemical_potential_shifted_by_eV": {"-0.2": 4.24, "-0.1": 1.45, "+0.1": 3.38, "+0.2": 5.05}, "conductivity_over_the_bulk's_if_all_states_had_one_lifetime": 0.166}}, "density_of_states_at_the_chemical_potential_per_eV_and_atom_of_the_conductor": 0.317, "the_bulk's_density_of_states": 0.261, "work_function_eV": 3.06, "excess_energy_eV_per_atom": 0.721, "excess_energy_per_nominal_surface_J_m2": 2.57}, "RPBE": {"lengths_scaled_by": 1.0103, "ballistic_conductance_along": {"[010]": {"in_quanta_of_2e2_over_h_per_nm_of_width": 0.982, "per_area_of_the_cross_section_per_fOhm_m2": 0.116, "the_bulk's_per_fOhm_m2": 0.252, "over_the_bulk's": 0.459, "quanta_with_the_chemical_potential_shifted_by_eV": {"-0.2": 4.59, "-0.1": 2.16, "+0.1": 3.32, "+0.2": 5.3}, "conductivity_over_the_bulk's_if_all_states_had_one_lifetime": 0.266}, "[001]": {"in_quanta_of_2e2_over_h_per_nm_of_width": 0.682, "per_area_of_the_cross_section_per_fOhm_m2": 0.0804, "the_bulk's_per_fOhm_m2": 0.235, "over_the_bulk's": 0.342, "quanta_with_the_chemical_potential_shifted_by_eV": {"-0.2": 4.3, "-0.1": 1.81, "+0.1": 3.17, "+0.2": 5.13}, "conductivity_over_the_bulk's_if_all_states_had_one_lifetime": 0.149}}, "density_of_states_at_the_chemical_potential_per_eV_and_atom_of_the_conductor": 0.277, "the_bulk's_density_of_states": 0.273, "work_function_eV": 2.88, "excess_energy_eV_per_atom": 0.605, "excess_energy_per_nominal_surface_J_m2": 2.09}}, "agreement_on_the_conductance_per_area": {"[010]": {"range_across_methods_as_percent_of_their_mean": 61, "it_is": "below the bulk's in every method"}, "[001]": {"range_across_methods_as_percent_of_their_mean": 64, "it_is": "below the bulk's in every method"}}, "inside_the_film": {"about": "In r²SCAN. The shares of the conductance along [010] weigh each state by its projections on the atoms' spheres, which favour d orbitals.", "layers": 8, "spacings_of_the_top_layers_in_the_bulk_and_here_A": [[0.859, 0.286], [0.573, 0.806], [0.859, 0.826]], "percent_of_the_conductance_by_layer_from_the_top": [["Ti", 27.6], ["Si", 2.8], ["Si", 0.5], ["Ti", 18.9], ["Ti", 19.0], ["Si", 0.5], ["Si", 2.8], ["Ti", 27.7]]}, "structure_in_r²SCAN": {"repeat_A": [[3.633, 0.0, 0.0], [0.0, 4.9922, 0.0]], "currents'_directions": {"[010]": [1.0, 0.0, 0.0], "[001]": [0.0, 1.0, 0.0]}, "atoms_A": [["Ti", 2.725, 4.409, 7.842], ["Si", 2.725, 6.843, 8.128], ["Si", 0.908, 3.132, 8.934], ["Ti", 0.908, 5.585, 9.76], ["Ti", 2.725, 3.089, 10.74], ["Si", 2.725, 5.628, 11.566], ["Si", 0.908, 4.347, 12.372], ["Ti", 0.908, 1.912, 12.658]]}, "notes_on_the_results": {"doubts": ["In r²SCAN, PBEsol and RPBE the conductance changes by over half within 0.1 eV of the chemical potential, so a small error in the levels would move it much."]}, "run_times": ["r²SCAN relaxation of a bulk crystal, in VASP, 2 runs (8 atoms): 117 to 236 s each on 16 vCPUs (AMD EPYC).", "r²SCAN bands of a bulk crystal, in VASP (8 atoms): 3,842 s on 32 vCPUs (AMD EPYC).", "PBEsol relaxation of a bulk crystal, in VASP, 2 runs (8 atoms): 34 to 178 s each on 16 vCPUs (Intel Xeon).", "PBEsol bands of a bulk crystal, in VASP (8 atoms): 1,099 s on 32 vCPUs (AMD EPYC).", "RPBE relaxation of a bulk crystal, in VASP, 2 runs (8 atoms): 49 to 155 s each on 16 vCPUs (AMD EPYC, Intel Xeon).", "RPBE bands of a bulk crystal, in VASP (8 atoms): 1,544 s on 32 vCPUs (AMD EPYC).", "PBEsol relaxation of a film, in VASP, 2 runs (8 atoms): 205 to 366 s each on 16 vCPUs (AMD EPYC).", "r²SCAN relaxation of a film, in VASP (8 atoms): 605 s on 16 vCPUs (Intel Xeon).", "r²SCAN single point of a film, in VASP, 2 runs (8 atoms): 249 to 430 s each on 16 vCPUs (AMD EPYC, Intel Xeon).", "r²SCAN bands of a film, in VASP (8 atoms): 1,513 s on 16 vCPUs (AMD EPYC).", "r²SCAN single point of a bulk crystal, in VASP (8 atoms): 477 s on 16 vCPUs (Intel Xeon).", "PBEsol bands of a film, in VASP (8 atoms): 729 s on 16 vCPUs (AMD EPYC).", "PBEsol single point of a bulk crystal, in VASP (8 atoms): 297 s on 16 vCPUs (AMD EPYC).", "RPBE bands of a film, in VASP (8 atoms): 681 s on 16 vCPUs (AMD EPYC).", "RPBE single point of a bulk crystal, in VASP (8 atoms): 229 s on 16 vCPUs (AMD EPYC)."]}